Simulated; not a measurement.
{"formula": "Te2Se", "space_group": "P6_3mc", "property": "point defect", "of": {"defect": "I on Se's site"}, "method": {"name": "HSE06 supercell at one k-point, with the atoms held where r²SCAN+rVV10 left them after a search in PBEsol, and corrected for its size", "program": "VASP 6.6.1, with our DFT code for the band gap and the permittivities, and pydefect 0.10.1 for the correction"}, "notes": ["Charges from +1 to −1 were calculated, in a supercell of 48 atoms whose images lie 10.8 Å apart. There, at one mean-value k-point, away from Γ, VASP relaxed eleven defect structures with PBEsol, and then, with r²SCAN+rVV10, the best at each charge that the defect held. A relaxation stops, often at its first step in the second functional, once it is predicted to gain under 4 meV more in the first or 8 meV in the second, and that gain is counted. One that runs out of steps may have up to 50 meV left. The size correction (after Kumagai and Oba) uses a static permittivity of 18 to 194 by axis.", "Only the nearest neighbours are listed, so longer bonds may be left out.", "A shallow level's depth isn't the hybrid's own, since the model takes its mass and permittivity from the study in r²SCAN.", "The remaining notes are on the crystal's structure and ground state.", "Without spin–orbit coupling, a narrow gap in r²SCAN+rVV10 of a compound of Sb, Te, Hg or Tl can be too wide as well as too narrow.", "With spin–orbit coupling a gap in r²SCAN+rVV10 is usually too narrow, so it needn't be nearer the real one than the gap without."], "caution": "Some of these results are doubtful; see the notes after them.", "structure": {"cell": {"a": 4.07, "c": 12.738}, "sites": [["Te", "2a", 0, 0, 0], ["Te", "2b", "1/3", "2/3", 0.1472], ["Se", "2b", "1/3", "2/3", 0.7738]], "relaxed_in": "r²SCAN+rVV10", "starting_structure": "a calculated one from the Open Quantum Materials Database"}, "values": {"host_band_gap_eV": 0.8, "stable_charges": [1, 0], "transition_levels": [{"charges": "+1/0", "above_valence_band_eV": 0.8, "below_conduction_band_eV": 0.0, "kind": "shallow donor"}]}, "ground_state": {"method": "r²SCAN+rVV10", "program": "our DFT code", "energy_above_hull_meV_per_atom": 56, "magnetic_order": "none"}, "notes_on_the_results": {"notes": ["VASP then ran HSE06 on three of the defect's structures and on the perfect cell, with the atoms held. Those are the states that were stable in r²SCAN or might become so, and the hybrid hasn't tested any other charge. The valence-band top is the perfect cell's highest level, moved by r²SCAN's step from its k-point to the true top, and the gap of 0.8 eV is HSE06's by our DFT code. These values leave out spin–orbit coupling, which narrows the ground state's gap by 0.31 eV.", "As the Fermi level rises through the gap, the defect's charge goes from +1 to 0. (+1/0) is shallow: no deeper state of its electron was found, and a hydrogen-like model with a calculated band mass of 0.17 free-electron masses binds it by under 0.01 eV. No negative state was found to be stable in the gap (though the crossing (+1/−1) lies only 0.27 eV inside the conduction band).", "Counting from the valence-band top, the study from r²SCAN+rVV10's energies, in the same gap, has (+1/0) shallow, under 0.01 eV from the conduction-band bottom by a hydrogen-like model.", "At a charge of +1, it has 6 Te at 3.18 to 3.63 Å, where Se had 6 Te at 2.85 to 3.72 Å.", "At a charge of −1 the extra electrons spread widely from each of the search's usual starting structures that settled in PBEsol, whose conduction band lies too low. So four distorted starting structures were relaxed again at a k-point where that band lies 0.21 eV higher. The lowest structure that kept those electrons localised gave no such state back at the usual k-point, with its atoms held. A DX centre isn't ruled out.", "The remaining notes are on the crystal's structure and ground state.", "The crystal's relaxation began in space group Cmc2_1 with 6 atoms in the primitive cell, and ended within 0.03 Å of the higher symmetry of space group P6_3mc.", "The crystal lies 56 meV per atom above another structure of this formula, one from our own calculations in space group C2, whose strongest bonds, judged by their lengths, form chains."], "on_the_method": {"known_error": "Twenty donors' levels were 0.13 eV from measured ones on average, but the eight deeper than 0.1 eV were 0.3 off and the worst 1.2."}}, "run_times": {"this_property": ["Our DFT code, r²SCAN single point, 2 runs (6 atoms): 11 s (48 k-points) and 18 s (243 k-points) on 4 vCPUs (AMD EPYC).", "Our DFT code, r²SCAN single point with band energies, 4 runs (6 atoms, 128 k-points): from 14 s (bands at 10 k-points) to 35 s (bands at 147 k-points) on 4 vCPUs (AMD EPYC), summing to 93 s.", "Our DFT code, HSE06 single point with band energies (6 atoms, 96 k-points, bands at 9 k-points): 2.6 min on 16 vCPUs (AMD EPYC).", "Our DFT code, r²SCAN single point with band energies (6 atoms, 96 k-points, bands at 4 k-points): 12 s on 4 vCPUs (AMD EPYC).", "Our DFT code, r²SCAN DFPT Γ-point phonons, permittivity and Born charges with their ground state (6 atoms, 243 k-points, 784-point k-mesh for the density and further k-points of its own for the field's response): 1.7 min on 16 vCPUs (AMD EPYC).", "pydefect, finite-size charge corrections, 13 runs: 2 to 3 s each on 4 vCPUs (AMD EPYC), summing to 35 s.", "Its runs, timed or not, include those on the perfect crystal, and the semilocal search for the defect's structures."]}}